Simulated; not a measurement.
{"material": "amorphous B₅₁Al₂₁Si₁₆Ca₁₂ oxide", "family": "silicate glasses and oxynitrides", "design": {"base": "B", "second": "Ca", "second_percent": 12, "third": "Al", "third_percent": 21, "fourth": "Si", "fourth_percent": 16, "nitrogen": 0}, "nominal_atomic_percent": {"Al": 8.33, "B": 20.24, "Ca": 4.76, "O": 60.32, "Si": 6.35}, "method": "The learned potential PET-MAD-S 1.6 cooled 6 melts of about 100 atoms (starting temperature 3200 to 3900 K) at 87 to 110 K/ps, with its pressure corrected to DFT's, to 45% of their starting temperature, and then to 300 K in a few ps. r²SCAN+rVV10 then relaxed each glass's atoms and volume at 0 K. Springs kept the hot anions from pairing. So fast a quench leaves more disorder than a real glass has, and the composition may really crystallise or unmix. VASP then calculated the cells in r²SCAN+rVV10 at one k-point, without spin. A cell counts as relaxed if no force is over 0.15 eV/Å. A learned potential proposes how the ions follow a strain or a field, and directions in which it slides are pinned. That can leave one cell's modulus a fifth too high. The moduli are Voigt's averages, an upper bound. Neighbours are counted within 1.32 times the cation's usual distance to its three nearest anions, and their means are over the cations. The mean bond length averages each kind of bond's median. The formation energy is from the elements' crystals and molecules, whose runs had their own cutoff and k-meshes, with no correction. The electrons' responses are plain r²SCAN's. The spectrum is of independent electrons on a finer mesh, with the empty bands raised by HSE06's shift. Tauc's line is fitted where α is 30,000 to 200,000 per cm, and no gap is given where it ends well below the cells' lowest transitions. The index is at 633 nm, from ε∞ in a finite field, with that spectrum's dispersion.", "check_against_measurements": {"summary": "Against measurements on dense films and bulk glasses of oxides and oxynitrides, this method's mean error, and its root-mean-square error in a change, were: density 1% low and 5% (45 cases); Young's modulus 18% low and 21% (29 cases); index 1% high and 3% (34 cases); dielectric constant κ 3% low and 37% (76 cases); Tauc gap 13% low and 23% (31 cases, and 1 with no value). Over amorphous materials of all sorts, they were 1% high and 2% for 50 bond lengths, and 1% high and 13% for 53 coordination numbers. No formation energy or thermal conductivity was compared.", "properties": {"density": {"bar": "met", "least_change_taken_as_resolved": "12%"}, "Young's modulus": {"bar": "missed, with an error in a change of 21% (23% among films), against a bar of 11% and 64% for predicting no change", "least_change_taken_as_resolved": "26%"}, "refractive index": {"bar": "missed, with an error in a change of 4.1% among films, against a bar of 3.5% and 19% for predicting no change", "least_change_taken_as_resolved": "7%"}, "dielectric constant κ": {"bar": "missed, with an error in a change of 37% (45% among films), against a bar of 15% and 90% for predicting no change", "least_change_taken_as_resolved": "57%"}, "Tauc gap": {"bar": "missed, with an error in a change of 23%, against a bar of 9% and 39% for predicting no change", "least_change_taken_as_resolved": "26%"}, "mean bond length": {"bar": "missed, with an error in a change of 2.7% among films, against a bar of 2% and 22% for predicting no change", "least_change_taken_as_resolved": "4%"}, "mean coordination number": {"bar": "missed, with an error in a change of 13% (15% among films), against a bar of 10% and 69% for predicting no change", "least_change_taken_as_resolved": "17%"}}}, "density_g_per_cm3": {"mean": 2.348, "standard_error": 0.044, "cells": 6}, "youngs_modulus_gpa": {"mean": 53.203, "standard_error": 4.776, "cells": 6}, "refractive_index": {"mean": 1.535, "standard_error": 0.008, "cells": 4}, "static_dielectric_constant": {"mean": 5.392, "standard_error": 0.213, "cells": 4}, "tauc_gap_ev": {"mean": 7.113, "standard_error": 0.052, "cells": 4}, "mean_coordination": {"mean": 3.841, "standard_error": 0.042, "cells": 6}, "mean_bond_length_angstrom": {"mean": 1.713, "standard_error": 0.005, "cells": 6}, "formation_energy_ev_per_atom": {"mean": -2.852, "standard_error": 0.006, "cells": 6}, "reuss_lower_bound_on_youngs_modulus_gpa": 42.318, "neighbours": {"Al": {"O": {"number": 4.2, "median_distance_angstrom": 1.768}}, "B": {"O": {"number": 3.033, "median_distance_angstrom": 1.377}}, "Ca": {"O": {"number": 6.379, "median_distance_angstrom": 2.397}}, "O": {"Al": {"number": 0.579, "median_distance_angstrom": 1.768}, "B": {"number": 1.019, "median_distance_angstrom": 1.377}, "Ca": {"number": 0.51, "median_distance_angstrom": 2.397}, "Si": {"number": 0.421, "median_distance_angstrom": 1.624}}, "Si": {"O": {"number": 4.026, "median_distance_angstrom": 1.624}}}, "spectrum": {"note": "Near and below the gap it includes the defect states that so fast a quench leaves.", "photon_energy_ev": [6.1, 6.6, 7.1, 7.6, 8.1, 8.6, 9.1, 9.6, 10.1], "epsilon_2": [0.002, 0.01, 0.034, 0.106, 0.26, 0.571, 1.051, 1.542, 2.02]}, "notes_on_the_results": {"remarks": ["HSE06's highest filled and lowest empty levels at Γ, which may be a defect's, lie 5.77, 6.32, 5.81, 6.60 eV apart in the cells. It puts the six levels on each side of the gap 1.20 eV further apart, on average, than r²SCAN does.", "Tauc's line is fitted to the cells' mean r²SCAN spectrum of independent electrons, raised by that much, where α is 30,000 to 200,000 cm⁻¹. α first reaches 10,000 cm⁻¹ at 7.30 eV and 100,000 cm⁻¹ at 8.45 eV.", "The cells' own indices are 1.547, 1.510, 1.538, 1.545, and those cells' mean density is 2.311 g/cm³."]}, "run_times": ["melt and quench on the learned potential PET-MAD-S 1.6 (with VASP's single points, to correct its pressure), 6 runs (98 to 103 atoms): 4,577 to 7,759 s each on 4 vCPUs (AMD EPYC, Intel Xeon).", "r²SCAN+rVV10 relaxation in VASP, 6 runs (98 to 103 atoms): 282 to 1,179 s each on 16 vCPUs (AMD EPYC, Intel Xeon).", "r²SCAN response to a field in VASP, 4 runs (98 to 103 atoms): 940 to 2,148 s each on 16 vCPUs (AMD EPYC, Intel Xeon).", "r²SCAN+rVV10 force constants in VASP, 4 runs (98 to 103 atoms): 465 to 1,528 s each on 16 vCPUs (AMD EPYC, Intel Xeon).", "r²SCAN+rVV10 elastic constants in VASP, 6 runs (98 to 103 atoms): 704 to 1,149 s each on 16 vCPUs (AMD EPYC).", "HSE06 levels in VASP, 4 runs (98 to 103 atoms): 105 to 154 s each on 16 vCPUs (AMD EPYC).", "r²SCAN optical spectrum in VASP, 4 runs (98 to 103 atoms): 404 to 618 s each on 16 vCPUs (AMD EPYC, Intel Xeon).", "r²SCAN response to a field in VASP (again, by damped steps, as the Born charges had missed their sum rule) (103 atoms): 1,885 s on 16 vCPUs (AMD EPYC)."]}